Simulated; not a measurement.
{"formula": "SrNi2Sn2O7", "space_group": "I4/mmm", "property": "magnetic ground state among collinear orders", "method": {"name": "r²SCAN+U (U = 2.4 eV on Ni)", "program": "dft", "known_error": "On oxides and halides with a U in our tests, it told rightly whether a magnet has a net moment or is an antiferromagnet in 158 of 184, missed measured ordered moments by 0.3 μB on average, and gave an order to 10 of 11 that really have none. Its competing phases and elements may have used one too. Put on one zero, their energies agreed within 0.13 meV per atom in nine of ten, but about one magnetic run in fifty ended in another state."}, "notes": ["The moments are spins alone, and a site's is that within a sphere whose radius is about 0.4 of its atom's shortest bond.", "A label such as O3 counts that element's sites, in the structure's order.", "The values with spin–orbit coupling rest on a further run, with no atom moved and the spins started along c. All the others leave it out.", "In our tests on oxides of divalent Mn or Ni, the gap in r²SCAN with a U was mostly too narrow, by up to 1.8 eV."], "caution": "Some of these results are doubtful; see the notes after them.", "structure": {"cell": {"a": 4.121, "c": 16.826}, "sites": [["Sr", "2a", 0, 0, 0], ["Ni", "4d", 0, 0.5, 0.25], ["Sn", "4e", 0, 0, 0.3818], ["O", "2b", 0, 0, 0.5], ["O", "4e", 0, 0, 0.2603], ["O", "8g", 0, 0.5, 0.1208]], "relaxed_in": "r²SCAN+U (U = 2.4 eV on Ni)", "starting_structure": "a calculated one from the Alexandria database"}, "values": {"magnetic_order": "antiferromagnetic", "kind_of_order_is_decided_in_this_method": true, "net_moment_μB_per_formula_unit": 0.0, "site_moments_μB": {"Ni": [1.67, -1.67], "O3": [0.04, -0.04]}, "with_spin_orbit": {"sizes_of_spin_moments_μB": {"Ni": 1.67}}, "without_it_on_the_same_k_points": {"sizes_of_spin_moments_μB": {"Ni": 1.67}}, "list_of_orders": [{"order": "the ground state's order (spins opposed in half of the Ni–Ni pairs at 2.91 Å, all at 4.12 Å and none at 8.44 Å)", "energy_meV_per_magnetic_atom": -60}, {"order": "spins opposed in half of the Ni–Ni pairs at 2.91 Å, all at 4.12 Å and all at 8.44 Å", "energy_meV_per_magnetic_atom": -60}, {"order": "spins opposed in half of the Ni–Ni pairs at 2.91 Å, half at 4.12 Å and half at 8.44 Å", "energy_meV_per_magnetic_atom": -30}, {"order": "spins opposed in none of the Ni–Ni pairs at 2.91 Å, none at 4.12 Å and all at 8.44 Å", "energy_meV_per_magnetic_atom": -0.1}, {"order": "parallel spins", "energy_meV_per_magnetic_atom": 0}]}, "ground_state": {"method": "r²SCAN+U", "program": "dft", "energy_above_hull_meV_per_atom": 73}, "notes_on_the_results": {"notes": ["By their coarse meshes of k-points, the list's energies can be several meV off.", "Spins are opposed in half of the Ni–Ni pairs at 2.91 Å and in all at 4.12 Å. The spins form alternating (110) layers, 2.9 Å apart. The pairs that O bridges at over 140° are Ni–O–Ni at 4.12 Å (170°), all opposed.", "This is the lowest state found from eight collinear starts. The list's distances and energies, per Ni, are from rougher runs with fewer k-points, on the structure relaxed from parallel spins. With the two compared states relaxed and with the full k-points, this state lies 62 meV per Ni below parallel spins. The list leaves out further states, from +6.3 up."]}}